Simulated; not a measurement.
{"formula": "Pd4Cu3Si", "space_group": "I4/mmm", "property": "Bader charges", "method": {"name": "r²SCAN, with Bader's analysis of the density", "program": "our DFT code", "known_error": "In our tests on over 100 crystals, our DFT code's and VASP's mean charges of an element differed by 0.01 e in the median, and by about 0.3 e at most, in perchlorates, where our DFT code's match a calculation with all the electrons."}, "notes": ["Sites are numbered by element in the order of the structure's list, and are given only where an element's atoms differ by 0.05 e or more.", "A Bader charge is not an oxidation state: in a salt it's usually smaller, and in an alloy it also counts how the atoms share the space.", "Our own script averages the atoms' charges, and gives any maximum of the density on a bond between two like atoms of a non-metal or metalloid to those atoms.", "Electrons between the atoms, as in an electride, count as an atom's unless the density has a maximum there."], "values": {"mean_charges_e": {"Pd": -0.36, "Cu": 0.24, "Si": 0.72}, "charges_of_unlike_sites_e": {"Cu1": 0.29, "Cu2": 0.21}, "mean_basin_volumes_Å3": {"Pd": 15.4, "Cu": 10.8, "Si": 11.2}}, "structure": {"cell": {"a": 4.254, "c": 11.627}, "sites": [["Pd", "8g", 0, 0.5, 0.1209], ["Cu", "2a", 0, 0, 0], ["Cu", "4e", 0, 0, 0.2484], ["Si", "2b", 0, 0, 0.5]], "relaxed_in": "r²SCAN", "starting_structure": "a calculated one from the Alexandria database"}, "ground_state": {"method": "r²SCAN", "program": "our DFT code", "energy_above_hull_meV_per_atom": 31, "magnetic_order": "none"}, "run_times": {"this_property": ["Our DFT code, r²SCAN single point with Bader charges (8 atoms, 864 k-points): 26 s on 4 vCPUs (AMD EPYC)."]}}